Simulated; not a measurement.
{"step": "Al(Me-amd)I2* → AlI2* + Me-amd*", "abbreviations": {"Me-amd": "N,N'-dimethylacetamidinate, C4H9N2"}, "face": "θ-CuAl₂(101)", "about": "Part of a network of reactions for the thermal atomic layer deposition of CuAl2 on itself. The slab was cut from the crystal at rev-vdW-DF2's lattice (a = 6.044, c = 4.870 Å), and is 6.3 Å thick, with its lowest 42% of atoms held and Al and Cu outermost. In rev-vdW-DF2 its surface energy is 20% above that of the lowest face that was tried, (001), at chemical potentials midway between those of the film's equilibria with its two neighbouring solids. In rev-vdW-DF2's tests of this slab with Cl, CO and an adatom, a finer k-mesh than the energies' moved an energy of adsorption by up to 0.03 eV (2.5%), a wider cell (where the site was the same) by 0.01 eV (1.1%), and more held layers by 0.11 eV (10.4%), where the percentages are of those energies' mean size. By rev-vdW-DF2's static energies this ending would take up more Al even at the film's Al-poor limit, so a lone fragment here binds to a face that would probably be partly covered. The film is taken to be this form of the crystal, though it may grow in another, or be amorphous.", "method": "Plane-wave PAW DFT in our DFT code. rev-vdW-DF2 made the structures and vibrations, from starts that learned potentials proposed, and r²SCAN+rVV10, optB88-vdW and RPBE are single points on those structures. optB88-vdW is close kin to rev-vdW-DF2, so their agreement shows little, and RPBE has no dispersion, so it binds large fragments too weakly. A star marks what is adsorbed. Each fragment is alone in its cell on a clean face, where a film that grows is crowded and rough. Energies are electronic, with no zero-point energy unless they say so. The slab is Al48Cu24, with its lowest 30 atoms held, in a cell of 1.41 nm² by 25 Å, with a dipole correction. Its k-mesh is 2×2 shifted for structures and 3×3 shifted for energies, which are extrapolated from a Gaussian smearing of 0.2 eV. Each energy had a search for lower electronic states. rev-vdW-DF2's also tested for a magnet, and the other methods have spin only where it found one. Wavenumbers are with the slab held still, so by the reduced mass the stretch of a bond to one of its atoms is too low, by up to about half where that atom is much the lighter. Reactants and products are each at their lowest found, and apart, from runs that aren't among those timed here. Free molecules and solids were relaxed in rev-vdW-DF2 too, in cells and meshes of their own, and each method has one cutoff for them and the slab. Atoms count as bonded within 1.22 times the sum of their covalent radii plus 0.1 Å, and hollows of different stacking aren't told apart.", "search": "The learned potential PET-MAD began 32 scans, and refined the lowest, which it also tried at 24 other places. Another learned potential climbed from 32 copies of the lowest tops. DFT tried 3 of the lowest paths, and a lower one may exist. Moves between sites and conformers are taken to be faster than the step. One calculator jumped between all these structures, which is the likely cause of any warning on its trajectory's energy.", "known_errors": ["Against 15 barriers of small molecules on Ru, Rh, Ir and NiAl, derived from measurements (three are those of functionals that match molecular beams, one of them RPBE), the mean absolute error was 0.41 eV (46% of the mean size) in rev-vdW-DF2, 0.50 (55%) in r²SCAN+rVV10, 0.35 (39%) in optB88-vdW and 0.16 (18%) in RPBE. On average rev-vdW-DF2 put the 7 from the gas 0.56 eV (77%) too low, the 5 splittings on the surface 0.29 eV (31%) too low and the 3 recombinations 0.28 eV (22%) too high. In rev-vdW-DF2, 29 differences between them of over 0.2 eV (0.87 on average) were 58% off, and 86% had the right sign. So rev-vdW-DF2 missed our pass mark (0.2 eV and 25%, with differences under 50% off and 85% right in sign). RPBE met it. Trends between faces are barely tested. No measured case had a halogen, a precursor or a large ligand, or was on Mo or a silicide.", "In all 26 whole reactions that were checked against tabulated enthalpies (of metal halides, carbonyls and RuO₄), all four methods put the way from the gaseous precursor to the film too far uphill, by a mean 1.6 to 1.9 eV a molecule (47% to 57% of the mean size). Their spread doesn't show this error, and how it's shared among the steps is unknown.", "A random 162 steps were searched again on PET-MAD alone, about three times as hard and from another seed. In rev-vdW-DF2 its top was over 0.1 eV lower (about 14% of a typical barrier) in 24, and that much higher in 11. Only 10 of the lower ones were converged saddles that lead to the products, and those were at most 0.5 eV lower.", "As a test of the program alone, VASP made r²SCAN+rVV10 single points on the same structures for 1099 steps of smaller fragments without spin. Its barriers differed from our DFT code's by a mean 0.004 eV (0.6% of their mean size), and by at most 0.03."], "outcome": "The top is a saddle that was converged on DFT's forces, with a negative curvature along its mode. DFT relaxations from its two sides gave the structures before and after it. Those could stop at 0.05 eV/Å, so either may be a shelf and no true minimum.", "top_above_the_reactants_eV": {"rev-vdW-DF2": 0.3, "r²SCAN+rVV10": 0.29, "optB88-vdW": 0.29, "RPBE": 0.34, "range": "0.05 eV, 16% of their mean size (0.01 eV without RPBE)"}, "top_above_the_free_molecule_eV": {"rev-vdW-DF2": -1.44, "r²SCAN+rVV10": -1.65, "optB88-vdW": -1.53, "RPBE": 0.26, "range": "1.91 eV, 157% of their mean size (0.21 eV without RPBE)", "signs": "differ, but only by RPBE's"}, "reaction_energy_eV": {"rev-vdW-DF2": 0.38, "r²SCAN+rVV10": 0.46, "optB88-vdW": 0.4, "RPBE": 0.13, "range": "0.33 eV, 96% of their mean size (0.08 eV without RPBE)", "signs": "agree"}, "rates": {"about": "By transition-state theory, at kT/h over the highest in free energy of the top and the two sides, with no tunnelling, diffusion or count of equivalent paths. Where two fragments meet, a constant is per site, and is to be multiplied by both coverages. The adsorbate's atoms vibrate harmonically on a rigid slab, with imaginary modes and those under 50 cm⁻¹ raised to that, which understates the entropy of what is loosely bound.", "°C": [200, 300, 400], "forward": {"rev-vdW-DF2_zero_point_change_to_the_top_eV": -0.03, "rev-vdW-DF2_prefactor_over_the_top_at_300_°C_per_s": "3.7e+12", "log10_rate_constant_per_s": {"rev-vdW-DF2": [9.0, 9.8, 10.4], "r²SCAN+rVV10": [8.2, 9.1, 9.8], "optB88-vdW": [8.8, 9.6, 10.2], "RPBE": [9.2, 9.8, 10.3], "range": [1.0, 0.7, 0.6], "range_without_RPBE": [0.8, 0.7, 0.6]}}, "backward": {"rev-vdW-DF2_zero_point_change_to_the_top_eV": -0.03, "rev-vdW-DF2_prefactor_over_the_top_at_300_°C_per_s": "3.2e+12", "log10_rate_constant_per_s": {"rev-vdW-DF2": [13.0, 13.1, 13.1], "r²SCAN+rVV10": [13.0, 13.1, 13.1], "optB88-vdW": [13.0, 13.1, 13.1], "RPBE": [10.5, 10.9, 11.1], "range": [2.5, 2.2, 2.0], "range_without_RPBE": [0.0, 0.0, 0.0]}}, "from_the_gas": {"about": "Of an ideal gas that is trapped at every collision, and then either leaves or takes this step, on 15 sites a nm².", "collisions_per_site_and_s_at_10_Pa": [4200.0, 3800.0, 3500.0], "log10_chance_per_collision": {"rev-vdW-DF2": [0.0, 0.0, 0.0], "r²SCAN+rVV10": [0.0, 0.0, 0.0], "optB88-vdW": [0.0, 0.0, 0.0], "RPBE": [-10.4, -9.8, -9.3], "range": [10.4, 9.8, 9.3], "range_without_RPBE": [0.0, 0.0, 0.0]}}}, "in_rev-vdW-DF2": {"apart": {"Al(Me-amd)I2*": "Al to 1 Al and 1 Cu; N to 1 Al; I to 1 Al", "AlI2*": "Al to 1 Al and 1 Cu; I to 1 Al", "Me-amd*": "N to 1 Al (×2)"}, "along_the_path": {"before": {"eV_against_the_top_on_the_structures_mesh": -0.13, "parting_Al1–N6_Å": 2.07, "bonded": "Al to 1 Al and 1 Cu; N to 1 Al (×2); C to 1 Al"}, "top": {"eV_against_the_top_on_the_structures_mesh": 0.0, "parting_Al1–N6_Å": 2.69, "bonded": "Al to 2 Al and 1 Cu; N to 1 Al (×2); C to 1 Al"}, "after": {"eV_against_the_top_on_the_structures_mesh": -0.13, "parting_Al1–N6_Å": 3.6, "bonded": "Al to 1 Al and 1 Cu; N to 1 Al; C to 1 Al; N to 1 Al and 1 Cu"}}, "at_the_top": {"bonds_to_the_slab_Å": {"Al1–Cu(s)": [2.33], "Al1–Al(s)": [3.02, 3.06], "N6–Al(s)": [2.01], "C7–Al(s)": [2.44], "N12–Al(s)": [2.0]}, "own_bonds_Å": {"C2–N6": 1.46, "N6–C7": 1.35, "C7–C8": 1.49, "C7–N12": 1.33, "N12–C13": 1.45, "Al1–I17": 2.55, "Al1–I18": 2.57}, "bader_charge_e": -0.6, "bader_charges_e": {"Al1": 1.73, "C2": 0.33, "N6": -1.39, "C7": 0.96, "C8": 0.01, "N12": -1.35, "C13": 0.33, "I17": -0.71, "I18": -0.7}, "work_function_eV": {"clean": 4.6, "with_it": 4.33}, "d_band_centre_of_the_bonded_atoms_when_clean_eV": -3.3, "largest_move_of_a_slab_atom_Å": 0.36, "wavenumbers_cm-1": "110i 15 27 27 45 50 71 84 102 110 127 150 157 169 188 215 231 288 318 326 332 348 541 557 583 788 928 1003 1041 1084 1091 1111 1132 1197 1340 1357 1385 1405 1410 1416 1425 1427 1434 1453 1497 2900 2911 2947 2973 2978 2987 3004 3005 3068", "structure_Å": "Al1 0.00 0.00 1.91; C2 3.34 -0.52 2.51; H3 3.17 -0.35 3.58; H4 4.35 -0.95 2.36; H5 3.32 0.47 2.02; N6 2.31 -1.37 1.92; C7 2.03 -2.56 2.49; C8 2.41 -2.92 3.89; H9 2.02 -3.90 4.18; H10 2.04 -2.16 4.59; H11 3.51 -2.94 3.98; N12 1.40 -3.35 1.63; C13 0.69 -4.54 2.08; H14 0.14 -4.96 1.23; H15 -0.05 -4.29 2.86; H16 1.38 -5.32 2.44; I17 -1.27 -1.41 3.63; I18 0.83 2.19 2.98; Cu(s) -0.29 -0.44 -0.36; Al(s) -1.69 1.61 0.00; Al(s) 1.54 -1.99 0.17"}}, "notes": ["No barrier was sought between the gas and its adsorbed state.", "In rev-vdW-DF2, r²SCAN+rVV10, optB88-vdW the top lies below the reactants or the products, so the barrier is only the rise to the higher of those."], "notes_on_the_results": {"doubts": ["The minimum just after the top lies 0.28 eV below the products apart, so the way back from there is that much higher."]}, "run_times": ["a search for a fragment's poses with the learned potential PET-MAD (90 atoms): 701 s on 16 vCPUs (AMD EPYC).", "a search for a step's saddles with the learned potential PET-MAD (90 atoms): 392 s on 16 vCPUs (Intel Xeon).", "rev-vdW-DF2 search for a saddle and its ends in our DFT code, with the learned potential PET-MAD choosing the steps (90 atoms): 711 s on 16 vCPUs (Intel Xeon).", "rev-vdW-DF2 relaxation of a slab in our DFT code (72 atoms): 53 s on 16 vCPUs (Intel Xeon).", "rev-vdW-DF2 single point on a slab in our DFT code, with a search for lower electronic states, 3 runs (72 to 90 atoms): 18 to 353 s each on 16 vCPUs (AMD EPYC, Intel Xeon).", "r²SCAN+rVV10 single point on a slab in our DFT code, with a search for lower electronic states, 2 runs (72 to 90 atoms): 307 to 322 s each on 16 vCPUs (Intel Xeon).", "optB88-vdW single point on a slab in our DFT code, with a search for lower electronic states, 2 runs (72 to 90 atoms): 32 to 68 s each on 16 vCPUs (AMD EPYC, Intel Xeon).", "RPBE single point on a slab in our DFT code, with a search for lower electronic states, 2 runs (72 to 90 atoms): 27 to 40 s each on 16 vCPUs (AMD EPYC).", "searches for saddles and their ends with a learned potential, and not DFT (90 atoms): 26 s on one shared H100.", "rev-vdW-DF2 force constants of an adsorbate by finite differences in our DFT code, 3 runs (90 atoms): 847 to 1,568 s each on 16 vCPUs (Intel Xeon)."]}